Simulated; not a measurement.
{"what": "the B 1s XPS line, atom by atom", "series": ["the B 1s line in this stack, by the atom's bonds and depth, with typical atoms of the commonest and the most unlike bondings"], "stack": "h-BN on monolayer MoS₂", "model": "The clean cell has 330 atoms and is 11.4 × 19.8 Å in the plane. It repeats 6 Å of monolayer MoS₂ and 10 Å of h-BN, with no vacuum. The periodic stack alternates unstrained monolayer MoS₂ with three layers of h-BN, which are turned to fit its cell and compressed by about 0.3%. No bond crosses the van der Waals gaps. Its atoms and its period were relaxed in r²SCAN+rVV10, from one relative shift of the layers.", "method": "XPS binding energies by ΔSCF in VASP 6.6.1, with plane waves to 420 eV and PAW potentials, in the screened hybrid HSE06, the meta-GGA r²SCAN and the GGA PBEsol, each self-consistent. A binding energy is the total energy with one core electron taken from one atom, less the ground state's, with the atoms held. The valence electrons relax about the hole. The hole is spherical and has no spin, and the other core electrons are frozen, so there are no multiplets, spin–orbit splittings, satellites or widths. The structures were relaxed beforehand in our DFT code's HSE06 with D3(BJ). The runs have the one k-point (¼, ¼, ¼). The electron leaves the cell, and the hole's periodic images are removed by this study's own solution of Komsa and Pasquarello's model, with the layers' calculated optical permittivities. That leaves a lone hole at its nearest interface, with the thick layer on each side going on for ever, and with any layer of under 8.5 Å between them as it is. No layer has free carriers. That model has 0.5 Å of vacuum on each side of the monolayer, which best fitted the calculated potential about holes in such stacks. The PAW files are B_GW, Mo_sv, N and S_GW. VASP's warning from BRMIX comes once, as a charged cell's run starts from neutral atoms' densities, and is harmless there. Where mixing didn't settle, a run went on by direct minimisation, and any error from FEXCP is that first try's.", "known_errors": "Against measurements, this study's HSE06 values (r²SCAN's at metals) were off on average by 0.32 eV (28.4%) in 55 shifts of atoms at interfaces or defects (with the right sign in 50 of the 51 of 0.3 eV or more), 0.33 eV (12.1%) in 16 shifts between layers (with the right sign in 16 of the 16 of 0.3 eV or more) and 0.42 eV (42% of a typical shift of 1 eV) in 38 lines counted from another element's or from a metal's Fermi level. Our marks are 25% with nine right signs in ten for each of the first two groups, and 0.5 eV for the third. By those, the first misses. Without GeO₂'s values, whose miss led us to change Ge's PAW file, the first group was 0.29 eV (26.6%) off, and the first misses. 49 more measured values have no calculated one. A measured peak's assignment to a bonding is itself often inferred, and some were measured on another shell, as Ga's and Ge's 3d. As a test of the frozen core, HSE06's shifts between gas molecules were set against all-electron ΔSCF in PySCF: B 1s was, in one shift, 0.33 eV (7%) too large. In r²SCAN, a cell of twice the area moved six shifts in three clean stacks by up to 0.04 eV (4% of a shift of 1 eV), and a 4 × 4 mesh of k-points by up to 0.01. A shift between two layers includes this model's interface dipole. Its error can only be judged from the band offsets, which have the functional's own error too.", "conventions": "A shift is positive where the binding energy is higher, and counts from a layer's mean line in the clean stack: B 1s from that of the h-BN. A mean line is that of the layer's regular inner atoms, with their mean initial state and the mean screening of up to three of them. A shift's initial-state part is that of the core's Kohn–Sham level in the ground state, and its final-state part is the rest, which comes from how the hole is screened. Each binding energy is calculated as a difference from the same line in a gas, and put on an absolute scale by the measured B 1s at 202.85 eV in BF₃ (as given in Beach, Lawrence Berkeley Laboratory report LBL-19459, 1985). A shift uses no measured value. The valence edge of monolayer MoS₂ is the lone sheet's, at the layer's middle in the clean stack, in each functional's own bands, and a crystal's includes spin–orbit coupling. Its distance from this cell's last filled level is our DFT code's, with r²SCAN's for PBEsol. A measurement from the Fermi level is higher by that level's height over the edge. An IAO charge is an atom's charge in our DFT code's intrinsic atomic orbitals, in HSE06, without the hole. Atoms keep their numbers in the clean stack. A depth counts from the plane that divides two layers, which an interface's own atoms can lie on either side of. Interface 1 is monolayer MoS₂ under h-BN. Interface 2 is monolayer MoS₂ over h-BN.", "mean_lines": [{"line": "B 1s", "layer": "h-BN", "inner_atoms": 42, "of_which_a_hole_counts_in_the_mean": 1, "shift_eV": "the zero", "B 1s binding energy from the valence edge of monolayer MoS₂, eV": {"HSE06": 188.67, "r²SCAN": 189.01, "PBEsol": 189.47}, "standard_deviation_of_their_initial_state_shifts_in_PBEsol_eV": 0.0, "slope_of_the_layer's_initial_state_shifts_along_z_in_PBEsol_eV_per_nm": 0.0, "part of the line that is screening by the other layers, in the continuum model, eV": -0.03}], "atoms_with_a_hole": [{"atom": "B150", "place": "5.1 Å into the h-BN from interface 1", "bonds_angstrom": {"N117": 1.441, "N153": 1.441, "N159": 1.441}, "bond_angles_degrees": [120, 120, 120], "iao_charge": 0.46, "B 1s shift, eV": {"HSE06": 0.0, "r²SCAN": 0.0, "PBEsol": 0.0}, "parts_of_PBEsol's_shift_eV": {"initial_state": 0.0, "final_state": 0.0}}, {"atom": "B91", "place": "1.8 Å into the h-BN from interface 2", "bonds_angstrom": {"N110": 1.441, "N92": 1.441, "N86": 1.441}, "bond_angles_degrees": [120, 120, 120], "iao_charge": 0.45, "B 1s shift, eV": {"HSE06": -0.08, "r²SCAN": -0.08, "PBEsol": -0.08}, "parts_of_PBEsol's_shift_eV": {"initial_state": 0.0, "final_state": -0.08}}], "agreement_of_the_functionals_on_those_shifts": {"margin": 0.1, "all methods": {"on_each_atom's_sign": {"agree": 0, "disagree": 0, "too_close_to_tell": 2}, "on_each_pair's_order": {"agree": 0, "disagree": 0, "too_close_to_tell": 1}}, "r²SCAN against HSE06": {"on_each_atom's_sign": {"agree": 0, "disagree": 0, "too_close_to_tell": 2}, "on_each_pair's_order": {"agree": 0, "disagree": 0, "too_close_to_tell": 1}, "mean_difference": 0.0, "mean_absolute_difference_as_percent_of_the_mean_size": null, "mean_absolute_difference_in_changes_between_atoms_as_percent_of_their_mean_size": null}, "PBEsol against HSE06": {"on_each_atom's_sign": {"agree": 0, "disagree": 0, "too_close_to_tell": 2}, "on_each_pair's_order": {"agree": 0, "disagree": 0, "too_close_to_tell": 1}, "mean_difference": 0.0, "mean_absolute_difference_as_percent_of_the_mean_size": null, "mean_absolute_difference_in_changes_between_atoms_as_percent_of_their_mean_size": null}}, "PBEsol's initial-state shifts of all the B atoms, with no hole": [{"layer": "h-BN", "bonded_to": "three N", "atoms": 126, "mean_eV": 0.0, "range_eV": [-0.02, 0.02]}], "median minutes for one hole on 32 CPUs, with each functional starting from the last one's orbitals": {"PBEsol": 3.6, "r²SCAN": 4.8, "HSE06": 34.4}, "run_times": ["single points of the ground state in VASP, in PBEsol, then r²SCAN, then HSE06 (330 atoms): 2,645 s on 32 vCPUs (AMD EPYC).", "single points with a core hole in VASP, in PBEsol, then r²SCAN, then HSE06, 2 runs (330 atoms): 2,425 to 2,708 s each on 32 vCPUs (AMD EPYC, Intel Xeon)."]}